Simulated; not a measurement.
{"formula": "Mg3(PO4)2·22H2O", "space_group": "P-1", "property": "electric field gradients and quadrupole couplings", "method": {"name": "r²SCAN+rVV10", "program": "dft", "known_error": "In our tests on 74 crystals, 83 quadrupole couplings of various elements lay typically 10% from the measured ones, and within 25% four times in five, though small ones can be far off."}, "notes": ["The gradients are for atoms at rest. Vzz is the tensor's principal value of largest size. A coupling is the size of eQVzz/h, for the isotope's tabulated quadrupole moment Q (Stone, IAEA, INDC(NDS)-0833, 2021). A site's number counts its element's sites in the structure's order.", "Our tests had no ²H. Where water or a CH₃, NH₃ or NH₄ group turns, a measured coupling is an average, and can be far smaller.", "The remaining notes are on the crystal's structure and ground state.", "In a crystal of molecules, the gap in r²SCAN+rVV10 was typically 35 to 45% narrower than by G₀W₀ in our tests."], "caution": "Some of these results are doubtful; see the notes after them.", "structure": {"cell": {"a": 6.865, "b": 6.853, "c": 15.816, "alpha": 87.81, "beta": 99.05, "gamma": 119.83}, "sites": [["Mg", "1a", 0, 0, 0], ["Mg", "2i", 0.2325, 0.3157, 0.3493], ["H", "2i", 0.0072, 0.7755, 0.5212], ["H", "2i", 0.0077, 0.8151, 0.3784], ["H", "2i", 0.0837, 0.0483, 0.7404], ["H", "2i", 0.0973, 0.6673, 0.7726], ["H", "2i", 0.1399, 0.5572, 0.2273], ["H", "2i", 0.1361, 0.9287, 0.2554], ["H", "2i", 0.1402, 0.2718, 0.151], ["H", "2i", 0.1966, 0.4191, 0.6149], ["H", "2i", 0.191, 0.8854, 0.607], ["H", "2i", 0.1661, 0.7916, 0.1073], ["H", "2i", 0.1787, 0.7336, 0.0119], ["H", "2i", 0.1793, 0.6186, 0.413], ["H", "2i", 0.1981, 0.4857, 0.9495], ["H", "2i", 0.3086, 0.15, 0.8836], ["H", "2i", 0.3236, 0.208, 0.14], ["H", "2i", 0.3336, 0.7014, 0.8971], ["H", "2i", 0.4333, 0.2504, 0.9773], ["H", "2i", 0.4305, 0.384, 0.7382], ["H", "2i", 0.4363, 0.6194, 0.7398], ["H", "2i", 0.4156, 0.7659, 0.3818], ["H", "2i", 0.5108, 0.2776, 0.4885], ["H", "2i", 0.4724, 0.1331, 0.4046], ["P", "2i", 0.4821, 0.026, 0.7581], ["O", "2i", 0.0274, 0.8082, 0.5827], ["O", "2i", 0.0423, 0.3179, 0.5864], ["O", "2i", 0.0685, 0.3924, 0.2375], ["O", "2i", 0.0724, -0.0038, 0.2897], ["O", "2i", 0.0911, 0.769, 0.0465], ["O", "2i", 0.1918, 0.2131, 0.1093], ["O", "2i", 0.2829, 0.1668, 0.9419], ["O", "2i", 0.2613, 0.8226, 0.2087], ["O", "2i", 0.3088, 0.6468, 0.9551], ["O", "2i", 0.3484, 0.1349, 0.7827], ["O", "2i", 0.3228, 0.6208, 0.4099], ["O", "2i", 0.3976, 0.7915, 0.7967], ["O", "2i", 0.4498, 1.0001, 0.6595], ["O", "2i", 0.4061, 0.2022, 0.4356], ["O", "2i", 0.4705, 0.5234, 0.7061]], "relaxed_in": "r²SCAN+rVV10", "starting_structure": "a measured one from the Crystallography Open Database"}, "values": {"sites": {"Mg1": {"Vzz_1e21_V_per_m2": 1.13, "asymmetry": 0.29, "Vzz_axis": "towards a neighbouring O", "isotope": "25Mg", "quadrupole_coupling_size_MHz": 5.42, "highest_NQR_line_MHz": 1.6}, "Mg2": {"Vzz_1e21_V_per_m2": -0.44, "asymmetry": 0.94, "Vzz_axis": "towards a neighbouring O", "isotope": "25Mg", "quadrupole_coupling_size_MHz": 2.13, "highest_NQR_line_MHz": 0.57}, "H1": {"Vzz_1e21_V_per_m2": 3.41, "asymmetry": 0.14, "isotope": "2H", "quadrupole_coupling_size_MHz": 0.236, "highest_NQR_line_MHz": 0.185}, "H2": {"Vzz_1e21_V_per_m2": 3.31, "asymmetry": 0.14, "isotope": "2H", "quadrupole_coupling_size_MHz": 0.229, "highest_NQR_line_MHz": 0.179}, "H3": {"Vzz_1e21_V_per_m2": 2.76, "asymmetry": 0.14, "isotope": "2H", "quadrupole_coupling_size_MHz": 0.191, "highest_NQR_line_MHz": 0.149}, "H4": {"Vzz_1e21_V_per_m2": 3.19, "asymmetry": 0.13, "isotope": "2H", "quadrupole_coupling_size_MHz": 0.221, "highest_NQR_line_MHz": 0.172}, "H5": {"Vzz_1e21_V_per_m2": 2.63, "asymmetry": 0.15, "isotope": "2H", "quadrupole_coupling_size_MHz": 0.182, "highest_NQR_line_MHz": 0.143}, "H6": {"Vzz_1e21_V_per_m2": 2.75, "asymmetry": 0.14, "isotope": "2H", "quadrupole_coupling_size_MHz": 0.19, "highest_NQR_line_MHz": 0.149}, "H7": {"Vzz_1e21_V_per_m2": 3.49, "asymmetry": 0.14, "isotope": "2H", "quadrupole_coupling_size_MHz": 0.241, "highest_NQR_line_MHz": 0.19}, "H8": {"Vzz_1e21_V_per_m2": 3.79, "asymmetry": 0.1, "isotope": "2H", "quadrupole_coupling_size_MHz": 0.262, "highest_NQR_line_MHz": 0.203}, "H9": {"Vzz_1e21_V_per_m2": 3.0, "asymmetry": 0.17, "isotope": "2H", "quadrupole_coupling_size_MHz": 0.207, "highest_NQR_line_MHz": 0.164}, "H10": {"Vzz_1e21_V_per_m2": 2.78, "asymmetry": 0.12, "isotope": "2H", "quadrupole_coupling_size_MHz": 0.192, "highest_NQR_line_MHz": 0.15}, "H11": {"Vzz_1e21_V_per_m2": 3.0, "asymmetry": 0.12, "isotope": "2H", "quadrupole_coupling_size_MHz": 0.208, "highest_NQR_line_MHz": 0.162}, "H12": {"Vzz_1e21_V_per_m2": 3.16, "asymmetry": 0.1, "isotope": "2H", "quadrupole_coupling_size_MHz": 0.218, "highest_NQR_line_MHz": 0.169}, "H13": {"Vzz_1e21_V_per_m2": 3.58, "asymmetry": 0.13, "isotope": "2H", "quadrupole_coupling_size_MHz": 0.247, "highest_NQR_line_MHz": 0.194}, "H14": {"Vzz_1e21_V_per_m2": 3.12, "asymmetry": 0.15, "isotope": "2H", "quadrupole_coupling_size_MHz": 0.215, "highest_NQR_line_MHz": 0.169}, "H15": {"Vzz_1e21_V_per_m2": 3.79, "asymmetry": 0.14, "isotope": "2H", "quadrupole_coupling_size_MHz": 0.262, "highest_NQR_line_MHz": 0.205}, "H16": {"Vzz_1e21_V_per_m2": 3.23, "asymmetry": 0.12, "isotope": "2H", "quadrupole_coupling_size_MHz": 0.223, "highest_NQR_line_MHz": 0.174}, "H17": {"Vzz_1e21_V_per_m2": 3.3, "asymmetry": 0.15, "isotope": "2H", "quadrupole_coupling_size_MHz": 0.228, "highest_NQR_line_MHz": 0.18}, "H18": {"Vzz_1e21_V_per_m2": 2.83, "asymmetry": 0.14, "isotope": "2H", "quadrupole_coupling_size_MHz": 0.196, "highest_NQR_line_MHz": 0.153}, "H19": {"Vzz_1e21_V_per_m2": 2.82, "asymmetry": 0.13, "isotope": "2H", "quadrupole_coupling_size_MHz": 0.195, "highest_NQR_line_MHz": 0.153}, "H20": {"Vzz_1e21_V_per_m2": 2.4, "asymmetry": 0.1, "isotope": "2H", "quadrupole_coupling_size_MHz": 0.166, "highest_NQR_line_MHz": 0.129}, "H21": {"Vzz_1e21_V_per_m2": 3.39, "asymmetry": 0.12, "isotope": "2H", "quadrupole_coupling_size_MHz": 0.235, "highest_NQR_line_MHz": 0.183}, "H22": {"Vzz_1e21_V_per_m2": 3.13, "asymmetry": 0.14, "isotope": "2H", "quadrupole_coupling_size_MHz": 0.216, "highest_NQR_line_MHz": 0.17}, "P": {"Vzz_1e21_V_per_m2": -0.44, "asymmetry": 0.2}, "O1": {"Vzz_1e21_V_per_m2": -13.5, "asymmetry": 0.75, "isotope": "17O", "quadrupole_coupling_size_MHz": 8.37, "highest_NQR_line_MHz": 2.31}, "O2": {"Vzz_1e21_V_per_m2": -13.0, "asymmetry": 0.83, "isotope": "17O", "quadrupole_coupling_size_MHz": 8.04, "highest_NQR_line_MHz": 2.19}, "O3": {"Vzz_1e21_V_per_m2": -11.4, "asymmetry": 0.86, "isotope": "17O", "quadrupole_coupling_size_MHz": 7.04, "highest_NQR_line_MHz": 1.91}, "O4": {"Vzz_1e21_V_per_m2": -11.3, "asymmetry": 0.82, "isotope": "17O", "quadrupole_coupling_size_MHz": 7.0, "highest_NQR_line_MHz": 1.91}, "O5": {"Vzz_1e21_V_per_m2": -11.4, "asymmetry": 0.85, "isotope": "17O", "quadrupole_coupling_size_MHz": 7.04, "highest_NQR_line_MHz": 1.91}, "O6": {"Vzz_1e21_V_per_m2": -15.0, "asymmetry": 0.73, "isotope": "17O", "quadrupole_coupling_size_MHz": 9.28, "highest_NQR_line_MHz": 2.57}, "O7": {"Vzz_1e21_V_per_m2": -13.3, "asymmetry": 0.73, "isotope": "17O", "quadrupole_coupling_size_MHz": 8.23, "highest_NQR_line_MHz": 2.28}, "O8": {"Vzz_1e21_V_per_m2": 8.04, "asymmetry": 0.07, "isotope": "17O", "quadrupole_coupling_size_MHz": 4.98, "highest_NQR_line_MHz": 1.49}, "O9": {"Vzz_1e21_V_per_m2": -12.6, "asymmetry": 0.85, "isotope": "17O", "quadrupole_coupling_size_MHz": 7.77, "highest_NQR_line_MHz": 2.11}, "O10": {"Vzz_1e21_V_per_m2": 8.18, "asymmetry": 0.08, "isotope": "17O", "quadrupole_coupling_size_MHz": 5.06, "highest_NQR_line_MHz": 1.52}, "O11": {"Vzz_1e21_V_per_m2": -10.6, "asymmetry": 0.9, "isotope": "17O", "quadrupole_coupling_size_MHz": 6.56, "highest_NQR_line_MHz": 1.77}, "O12": {"Vzz_1e21_V_per_m2": 7.95, "asymmetry": 0.1, "isotope": "17O", "quadrupole_coupling_size_MHz": 4.92, "highest_NQR_line_MHz": 1.47}, "O13": {"Vzz_1e21_V_per_m2": 8.39, "asymmetry": 0.13, "isotope": "17O", "quadrupole_coupling_size_MHz": 5.2, "highest_NQR_line_MHz": 1.55}, "O14": {"Vzz_1e21_V_per_m2": -13.1, "asymmetry": 0.8, "isotope": "17O", "quadrupole_coupling_size_MHz": 8.12, "highest_NQR_line_MHz": 2.22}, "O15": {"Vzz_1e21_V_per_m2": -11.5, "asymmetry": 0.83, "isotope": "17O", "quadrupole_coupling_size_MHz": 7.11, "highest_NQR_line_MHz": 1.93}}}, "ground_state": {"method": "r²SCAN+rVV10", "program": "dft", "energy_above_hull_meV_per_atom": 2, "magnetic_order": "none"}, "notes_on_the_results": {"notes": ["Where the asymmetry is near 1, Vzz's sign and axis say little."]}, "run_times": {"this_property": ["r²SCAN+rVV10 single point with electric field gradients (79 atoms, 72 k-points): 19 s on 16 vCPUs (AMD EPYC)."]}}